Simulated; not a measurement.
{"material": "amorphous Si₅₅B₄₅ oxynitride with 10% N", "nominal_atomic_percent": {"B": 16.73, "N": 6.28, "O": 56.55, "Si": 20.44}, "how_its_cells_were_made": "The learned potential PET-MAD-S 1.6 cooled 6 melts of about 99 atoms (starting temperature 4200 to 4500 K) at 110 to 120 K/ps, with its pressure corrected to DFT's, to 45% of their starting temperature, and then to 300 K in a few ps. VASP, in r²SCAN+rVV10 without spin, then relaxed each glass's atoms and volume at 0 K. Springs kept the hot anions from pairing. So fast a quench leaves more disorder than a real glass has, and the composition may really crystallise or unmix.", "caution": "Some of these results are doubtful; see the notes after them.", "cell": "Number 1 of 6. One cell's values scatter about the glass's.", "atoms_in_the_cell": {"B": 16, "N": 6, "O": 55, "Si": 20}, "structure": {"method": "A learned potential's quench, last relaxed in r²SCAN+rVV10 by our DFT code.", "cubic_cell_side_angstrom": 11.048, "positions_angstrom": {"B": [[10.78, 10.98, 5.9], [1.12, 6.46, 6.43], [10.63, 2.81, 2.94], [5.12, 5.69, 1.48], [4.1, 4.47, 8.87], [2.22, 2.91, 11.03], [3.77, 8.2, 4.13], [6.79, 1.23, 0.15], [2.5, 4.34, 6.95], [6.82, 2.18, 7.79], [5.5, 8.47, 8.97], [3.32, 5.79, 10.84], [1.02, 2.26, 6.25], [9.8, 8.35, 10.31], [10.03, 10.3, 8.41], [2.02, 8.18, 7.96]], "N": [[6.11, 1.3, 7.22], [7.56, 3.11, 8.5], [9.91, 8.95, 8.91], [10.52, 10.12, 7.01], [2.96, 8.5, 3.2], [1.7, 3.33, 6.43]], "O": [[2.36, 2.0, 0.96], [3.43, 1.01, 7.73], [7.47, 3.68, 3.97], [5.91, 4.9, 2.27], [3.38, 5.46, 9.51], [0.39, 1.72, 2.79], [4.68, 9.46, 0.58], [10.48, 2.31, 10.72], [1.37, 3.98, 0.11], [10.27, 2.89, 8.2], [0.03, 7.7, 10.68], [4.19, 1.37, 5.29], [4.15, 5.15, 0.7], [3.17, 0.05, 10.13], [5.4, 2.27, 2.98], [9.49, 9.44, 0.16], [4.55, 7.89, 5.15], [2.16, 8.39, 9.25], [5.2, 9.8, 9.1], [7.13, 8.91, 1.14], [5.58, 0.77, 10.75], [2.41, 0.0, 2.57], [10.43, 3.69, 1.93], [10.02, 3.05, 4.13], [2.46, 6.73, 0.22], [0.34, 1.18, 6.07], [8.78, 7.29, 10.29], [9.43, 7.47, 6.45], [5.85, 7.72, 10.05], [2.12, 5.71, 6.87], [5.22, 3.92, 9.42], [7.76, 0.42, 0.65], [4.77, 10.2, 6.34], [10.45, 10.63, 4.64], [1.99, 9.21, 0.68], [2.85, 2.67, 9.83], [8.81, 3.82, 6.25], [0.41, 6.4, 5.3], [1.06, 1.1, 8.92], [10.02, 4.98, 10.82], [0.8, 7.58, 7.37], [2.87, 8.53, 6.99], [9.13, 5.63, 4.43], [2.74, 2.49, 3.48], [7.41, 5.06, 10.4], [5.37, 7.03, 1.49], [3.69, 4.11, 7.61], [8.92, 10.2, 2.59], [9.74, 8.11, 3.98], [0.43, 9.37, 2.64], [9.67, 0.42, 9.01], [4.8, 3.95, 4.54], [9.14, 5.3, 8.44], [5.36, 7.92, 7.71], [6.98, 2.59, 0.03]], "Si": [[4.66, 0.73, 6.69], [5.79, 8.26, 0.57], [10.64, 1.69, 9.23], [4.45, 8.67, 6.6], [8.86, 4.05, 4.66], [10.14, 9.59, 3.44], [6.72, 3.69, 9.92], [1.57, 8.0, 10.77], [5.98, 3.77, 3.39], [8.98, 3.81, 7.83], [1.96, 1.53, 2.45], [8.33, 10.0, 1.08], [10.31, 8.45, 7.37], [10.82, 3.75, 0.36], [8.85, 5.75, 10.01], [2.67, 1.21, 9.12], [4.64, 10.56, 10.45], [4.21, 2.46, 4.14], [9.91, 6.9, 4.99], [2.0, 9.5, 2.28]]}}, "density": {"method": "The volume that VASP's r²SCAN+rVV10 gave after the learned potential's quench.", "known_error": "It was 4% from the measured density (root mean square) in 45 oxide glasses and dense films.", "g_per_cm3": 2.09}, "thermal_conductivity": {"method": "Calculated by the harmonic theory of Allen and Feldman, in r²SCAN+rVV10 without spin, by our plane-wave PAW DFT code. That relaxed the cell's atoms again at its volume, to 0.003 eV/Å, and found its force constants by perturbation theory, at 500 eV and Γ. They were interpolated to 4×4×4 wavevectors, with the long-ranged forces of the Born charges. A mode's diffusivity sums its couplings to the others by the heat flux, and we gave that sum's delta function a Gaussian's standard deviation of 1.7 meV, which is four spacings of the lower half of the modes. The modes have Bose–Einstein statistics, and the structure is frozen at every temperature. Anharmonicity, the long free paths of sound waves, any electrons' heat and a film's interfaces are left out.", "known_error": "It usually reads low, and it failed its check on films. For about 55 bulk oxide glasses at room temperature, it gave a median 0.8 of the measured value, and 0.65 to 1.1 for eight in ten. About a quarter of those were measured as diffusivities, which we multiplied by our own heat capacities. For 19 oxide and nitride films the median was 0.8 too, but that range was 0.5 to 1.6, and it predicted the changes between one laboratory's films no better than assuming none. In–Zn and In–Ga–Zn oxides read 0.45 to 0.75, and no oxide of Hf or Zr could be checked. Other temperatures are nearly unchecked, and the cold values can be much lower still, as Si₃N₄'s was at 100 K.", "at_300_k_w_per_m_k": 0.811, "along_x_y_and_z_at_300_k_w_per_m_k": [0.763, 0.835, 0.836], "by_temperature_w_per_m_k": {"100 K": 0.399, "150 K": 0.552, "200 K": 0.663, "250 K": 0.747, "300 K": 0.811, "400 K": 0.903, "500 K": 0.962, "600 K": 1.0}}, "dielectric_response": {"method": "Perturbation theory in r²SCAN+rVV10 by our DFT code, on a shifted 2×2×2 mesh, with the ions' part from the harmonic modes at Γ. One soft mode can dominate that part in a cell.", "known_error": "These weren't themselves checked against measurements. In 356 oxide cells both constants were a median 2% above those of a method in VASP, whose static constant erred by about 25% against measured oxides. That one was 1.6 to 1.8 times too high for five of nine films with much La or Zr, and only 0.4 to 0.6 of the four highest measured constants, those of Nb₂O₅, SrTa₂O₆, LaLuO₃ and a bismuth borate.", "electronic_dielectric_constant": 2.26, "static_dielectric_constant": 3.86, "mean_born_charges_e": {"B": 2.18, "N": -1.79, "O": -1.62, "Si": 3.26}}, "notes_on_the_results": {"caution": ["In this cell, as last relaxed in r²SCAN+rVV10 by our DFT code, boron has only two neighbours within 2 Å at 3 of 16 sites. The learned potential's fast quench often leaves such atoms, which a real glass needn't have. In r²SCAN+rVV10, cells with them typically have a harmonic mode at 1,800 to 2,100 cm⁻¹, which cells without them lack."]}, "run_times": ["r²SCAN+rVV10 relaxation, perturbation theory with a field and Allen–Feldman sums in our DFT code (97 atoms): 409 s on 16 vCPUs (AMD EPYC)."]}